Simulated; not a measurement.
{"formula": "MgCo3In2", "space_group": "P4/mmm", "property": "Bader charges", "method": {"name": "r²SCAN, with Bader's analysis of the density", "program": "our DFT code", "known_error": "In our tests on over 100 crystals, our DFT code's and VASP's mean charges of an element differed by 0.01 e in the median, and by about 0.3 e at most, in perchlorates, where our DFT code's match a calculation with all the electrons."}, "notes": ["Sites are numbered by element in the order of the structure's list, and are given only where an element's atoms differ by 0.05 e or more.", "A Bader charge is not an oxidation state: in a salt it's usually smaller, and in an alloy it also counts how the atoms share the space.", "Our own script averages the atoms' charges, and gives any maximum of the density on a bond between two like atoms of a non-metal or metalloid to those atoms.", "Electrons between the atoms, as in an electride, count as an atom's unless the density has a maximum there.", "The remaining notes are on the crystal's structure and ground state.", "r²SCAN puts the magnetic metals Cr, Fe and Co too low in energy beside many of their compounds, so one that has been made can seem unstable, most of all where that element is among its competing phases.", "r²SCAN can give a metal moments that are too large, or that the real one lacks, and can choose the wrong order."], "caution": "The crystal's structure or ground state is in some doubt; see the notes after the results.", "structure": {"cell": {"a": 3.154, "c": 9.191}, "sites": [["Mg", "1a", 0, 0, 0], ["Co", "1d", 0.5, 0.5, 0.5], ["Co", "2h", 0.5, 0.5, 0.1669], ["In", "2g", 0, 0, 0.3289]], "relaxed_in": "r²SCAN", "starting_structure": "a guess, made by putting other elements into a known structure and scaling its cell"}, "values": {"mean_charges_e": {"Mg": 1.57, "Co": -0.63, "In": 0.15}, "charges_of_unlike_sites_e": {"Co1": -0.26, "Co2": -0.81}, "mean_basin_volumes_Å3": {"Mg": 5.5, "Co": 17.1, "In": 17.3}}, "ground_state": {"method": "r²SCAN", "program": "our DFT code", "energy_above_hull_meV_per_atom": 227, "magnetic_order": "antiferromagnetic"}, "notes_on_the_results": {"notes": ["The remaining notes are on the crystal's structure and ground state.", "In its magnetic order, a distortion strains the crystal by up to 1.7%, which is averaged out in the structure that is given."]}, "run_times": {"this_property": ["Our DFT code, r²SCAN single point with Bader charges (12 atoms, 486 k-points, spin-polarised): 43 s on 16 vCPUs (AMD EPYC)."]}}